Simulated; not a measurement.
{"formula": "La2Y2Pt3", "space_group": "I2_13", "property": "electric field gradients and quadrupole couplings", "method": {"name": "r²SCAN", "program": "dft", "known_error": "These runs use's own PAW data, which differ from the ground state's."}, "notes": ["The gradients are for atoms at rest. Vzz is the tensor's principal value of largest size. A coupling is the size of eQVzz/h, for the isotope's tabulated quadrupole moment Q (Stone, IAEA, INDC(NDS)-0833, 2021).", "Spin–orbit coupling is left out, which can move the gradients at and beside Pt. In our tests it moved some heavy elements' by next to nothing, and Bi's in Bi₂Se₃ by over half.", "We haven't compared a gradient at Pt with measurement, so the known error doesn't cover it."], "caution": "Some of these results are doubtful; see the notes after them.", "values": {"sites": {"La": {"Vzz_1e21_V_per_m2": -6.86, "asymmetry": 0.0, "isotope": "139La", "quadrupole_coupling_size_MHz": 34.1, "highest_NQR_line_MHz": 7.32}, "Y": {"Vzz_1e21_V_per_m2": -0.45, "asymmetry": 0.0}, "Pt": {"Vzz_1e21_V_per_m2": 27.8, "asymmetry": 0.94, "Vzz_axis": "towards a neighbouring La"}}}, "structure": {"cell": {"a": 8.935}, "sites": [["La", "8a", 0.0599, 0.0599, 0.0599], ["Y", "8a", 0.3104, 0.3104, 0.3104], ["Pt", "12b", 0.3913, 0, 0.25]], "relaxed_in": "r²SCAN", "starting_structure": "a calculated one from the Alexandria database"}, "ground_state": {"method": "r²SCAN", "program": "dft", "energy_above_hull_meV_per_atom": 43, "magnetic_order": "none"}, "notes_on_the_results": {"notes": ["By Löwdin's projections in the DFT code, Pt's d orbitals hold 9.02 electrons, and dxy + dx²−y² − (dxz + dyz)/2 − dz² is +0.07, with z along the axis of Vzz. These counts move charge from anions to cations, so they compare only between sites with like neighbours, and to about 0.03 electron. A positive imbalance makes Vzz more positive, but uneven p orbitals, which aren't counted, often outweigh it.", "The gradient at Pt is what is left of large parts that cancel.", "At La and Y, a coarser mesh of k-points may change the gradient by up to a quarter, or by 0.04 × 10²¹ V/m² where it is small.", "Where the asymmetry is near 1, Vzz's sign and axis say little."]}, "run_times": {"this_property": ["r²SCAN single point with electric field gradients (14 atoms, 500 k-points): 55 s on 4 vCPUs (Intel Xeon).", "r²SCAN single point with electric field gradients on a coarser k-mesh as a check (14 atoms, 256 k-points): 49 s on 4 vCPUs (Intel Xeon).", "r²SCAN single point (14 atoms, 256 k-points): 81 s on 4 vCPUs (Intel Xeon).", "Together these used 12 vCPU-minutes."]}}